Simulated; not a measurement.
{"formula": "Sc6CoTe2", "space_group": "P-62m", "property": "Bader charges", "method": {"name": "r²SCAN, with Bader's analysis of the density", "program": "our DFT code", "known_error": "In our tests on over 100 crystals, our DFT code's and VASP's mean charges of an element differed by 0.01 e in the median, and by about 0.3 e at most, in perchlorates, where our DFT code's match a calculation with all the electrons."}, "notes": ["A Bader charge is not an oxidation state: in a salt it's usually smaller, and in an alloy it also counts how the atoms share the space.", "Our own script averages the atoms' charges, and gives any maximum of the density on a bond between two like atoms of a non-metal or metalloid to those atoms.", "Electrons between the atoms, as in an electride, count as an atom's unless the density has a maximum there.", "The values leave out spin–orbit coupling.", "The remaining notes are on the crystal's structure and ground state.", "r²SCAN can give a metal moments that are too large, or that the real one lacks, and can choose the wrong order."], "caution": "The crystal's structure or ground state is in some doubt; see the notes after the results.", "structure": {"cell": {"a": 7.714, "c": 3.793}, "sites": [["Sc", "3f", 0.3906, 0, 0], ["Sc", "3g", 0.7663, 0, 0.5], ["Co", "1a", 0, 0, 0], ["Te", "2d", "1/3", "2/3", 0.5]], "relaxed_in": "r²SCAN", "starting_structure": "a calculated one from the Materials Project"}, "values": {"mean_charges_e": {"Sc": 1.18, "Co": -3.34, "Te": -1.88}, "mean_basin_volumes_Å3": {"Sc": 14.4, "Co": 34.7, "Te": 37.2}}, "ground_state": {"method": "r²SCAN", "program": "our DFT code", "energy_above_hull_meV_per_atom": 0, "magnetic_order": "antiferromagnetic"}, "notes_on_the_results": {"notes": ["The remaining notes are on the crystal's structure and ground state.", "In its magnetic order, a distortion shifts atoms by up to 0.07 Å, which is averaged out in the structure that is given."]}, "run_times": {"this_property": ["Our DFT code, r²SCAN single point with Bader charges (36 atoms, 192 k-points, spin-polarised): 4.0 min on 16 vCPUs (AMD EPYC)."]}}